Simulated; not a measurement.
{"formula": "CrPt4CuGa2", "space_group": "P4/mmm", "property": "magnetocrystalline anisotropy and orbital moments", "method": {"name": "r²SCAN with spin–orbit coupling, in the projected form, by second variation, summed by tetrahedra", "program": "dft", "known_error": "On 20 ferromagnetic metals in our tests, given their measured structures and orders, it had the measured easy direction for 16 and the anisotropy constant within a factor of two for 10, but another order can reverse its sign. r²SCAN has no unique form for spins that can tilt. On 60 random magnets with small cells, in the DFT code but with smearing, older PAW data and coarser k-meshes, the spin–orbit part in its multicollinear form, which we trust less, differed from the projected form's by a median of 21%, and had the other sign for 6. In the projected form, second variation came within 10% of self-consistent runs for 56 of the 58 of those that had both."}, "notes": ["In the calculated order, spins are opposed in half of the Cr–Cr pairs at 3.99 Å and in all at 5.64 Å. The real crystal's pattern can be another.", "With so heavy an element, second variation can be a third off a self-consistent result.", "The anisotropy is for 0 K, and includes the dipolar energy. We haven't tested the orbital moments against measurements.", "The remaining notes are on the crystal's structure and ground state.", "r²SCAN puts the magnetic metals Cr, Fe and Co too low in energy beside many of their compounds, so one that has been made can seem unstable, most of all where that element is among its competing phases.", "r²SCAN can give a metal moments that are too large, or that the real one lacks, and can choose the wrong order."], "caution": "The crystal's structure or ground state is in some doubt; see the notes after the results.", "structure": {"cell": {"a": 3.99, "c": 7.19}, "sites": [["Cr", "1a", 0, 0, 0], ["Pt", "4i", 0, 0.5, 0.2534], ["Cu", "1d", 0.5, 0.5, 0.5], ["Ga", "1b", 0, 0, 0.5], ["Ga", "1c", 0.5, 0.5, 0]], "relaxed_in": "r²SCAN", "starting_structure": "a calculated one from the Open Quantum Materials Database"}, "values": {"anisotropy_constant_MJ_per_m3": 3.83, "anisotropy_energy_meV_per_magnetic_atom": 2.7, "easy_axis": "c", "hard_axis": "b", "direction_is_clear_of_the_k_point_error": true, "orbital_moments_μB": {"spins along c": {"Cr": 0.052, "Pt": -0.01}, "spins along a": {"Cr": 0.044, "Pt": -0.004}}}, "ground_state": {"method": "r²SCAN", "program": "dft", "energy_above_hull_meV_per_atom": 33, "magnetic_order": "antiferromagnetic"}, "notes_on_the_results": {"notes": ["Spin–orbit coupling is added to the collinear state by second variation. In r²SCAN the spin moments within atomic spheres are Cr ±3.36 μB.", "The easiest direction is c. Spins along a cost 2.74 meV per magnetic atom more, and along b, the hardest, 3.71. The barrier between the first two is K = 3.83 MJ/m³, to within about 0.08 from the k-points and how they are summed. The order has less symmetry than the crystal, and this is for the domain whose spins are reversed by the shortest step along b and kept by that along a.", "In meV per magnetic atom, the energy along a less that along c is made of +2.82 from spin–orbit coupling in second variation with smearing, −0.06 from removing the smearing and −0.03 from the dipolar fields between the atoms (without a sample's shape). Half the change in each element's spin–orbit energy is Cr −0.62, Pt +3.61, Cu −0.07, Ga +0.07. That splits what two elements cause together equally between them, and would add up to the first part if second order were exact.", "Orbital moments are means over a site's atoms, projected on orthogonalised (Löwdin) atomic orbitals, in second variation, and positive where parallel to the atom's spin.", "The dipolar part is summed over the spin density of the run without spin–orbit coupling. It leaves out each atom's field on itself, taking an atom to be all the points that lie nearest to it.", "In its projected form, r²SCAN sees the spin density only along the direction that is being tested, so a tilt of the spins away from that direction has no exchange field.", "The finest k-mesh has 6,750 points. The directions' energies are summed on it by tetrahedra, which have no smearing but converge more slowly with the k-mesh. The density, the spin and orbital moments and the elements' shares have a Gaussian smearing of 0.1 eV. The PAW data and the cutoff, of 627 eV, are the defaults of the DFT code.", "The remaining notes are on the crystal's structure and ground state.", "In its magnetic order, a distortion strains the crystal by up to 0.2%, which is averaged out in the structure that is given."]}, "run_times": {"this_property": ["r²SCAN single point (16 atoms, 250 k-points, spin-polarised): 48 s on 8 vCPUs (Intel Xeon).", "NumPy and SciPy, dipolar sum over the spin density: 8 s on 8 vCPUs (Intel Xeon).", "r²SCAN single point with force-theorem magnetic anisotropy, continued from the converged state, 2 runs (16 atoms, 250 k-points, spin-polarised): 9.5 min (2,000-point k-mesh for the non-self-consistent bands) and 22 min (6,750-point k-mesh for the non-self-consistent bands) on 8 vCPUs (Intel Xeon).", "Together these used 4.3 vCPU-hours."]}}